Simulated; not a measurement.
{"formula": "CuMnWO6", "space_group": "P4_2nm", "property": "relaxed structure and formation energy", "method": {"name": "r²SCAN+U (U = 3 eV on Cu, 1.7 eV on Mn and 3 eV on W)", "program": "dft", "known_error": "On oxides, oxysalts and halides of mono- and divalent Cu in our tests, each left out of the fit of its elements' energies, it missed measured formation enthalpies by 0.02 eV per atom on average. Its competing phases and elements may have used any of our builds. Put on one zero, their energies agreed within 0.13 meV per atom in nine of ten, but about one magnetic run in fifty ended in another state."}, "notes": ["A learned potential took the relaxation's first steps, and DFT finished it. No distortion of lower symmetry was looked for, except any that an order of spins or orbitals brings, so the crystal may be unstable against one.", "The values with spin–orbit coupling rest on a further run, with no atom moved and the spins started along c. All the others leave it out.", "The hull is built from a list of measured and predicted phases of these elements, in the same method. Most of those were relaxed by a learned potential and then loosely by DFT, which in a few left the potential's cell as it was.", "The energies of the metals with a U, and of O₂, F₂ and Cl₂, each have a shift that is fitted to measured formation enthalpies.", "A label such as O1 counts that element's sites, in the structure's order.", "The formation energy is relative to Cu's fitted energy, Mn's fitted energy, W's fitted energy and O₂'s fitted energy.", "Our list of phases has no other structure of this formula, so none was compared.", "Its gap is called direct or indirect in the zone of the magnetic cell, which is twice as large as the crystal's primitive cell and folds its bands.", "The formation energy isn't corrected for spin–orbit coupling.", "In our tests on ten oxides and oxychlorides of divalent Cu, the gap in r²SCAN with a U missed measured ones by 0.4 eV on average, and was from 1.0 too narrow to 0.4 too wide.", "r²SCAN+U can choose the wrong magnetic order, or give one to a crystal that really has none.", "Where Cu is beyond divalent, the gap and the moments can be false: r²SCAN with a U gave both to LaCuO₃, whose films are paramagnetic metals (Wang et al., arXiv:2504.07369, 2025)."], "caution": "Some of these results are doubtful; see the notes after them.", "values": {"formation_energy_eV_per_atom": -1.713, "energy_above_hull_meV_per_atom": 62, "band_gap_eV": 1.12, "gap_is_direct": false, "least_direct_gap_eV": 1.32, "density_g_per_cm3": 7.12, "volume_Å3_per_atom": 10.32, "magnetic_order": "antiferromagnetic", "kind_of_order_is_decided_in_this_method": true, "net_moment_μB_per_formula_unit": 0.0, "band_gap_with_spin_orbit_eV": 1.11, "dimensions_of_bonding": 3, "is_polar": true, "nearest_neighbours_Å": {"Mn–O": 1.87, "W–O": 1.9, "Cu–O": 1.99}, "neighbours": {"Cu": "6 O (2 at 1.99 and 4 at 2.08 Å) [CuO₆ octahedron, angles 81 to 98°]", "Mn": "6 O (2 at 1.87 and 4 at 1.91 Å) [MnO₆ octahedron, angles 79 to 97°]", "W": "6 O (2 at 1.90, 2 at 1.91 and 2 at 1.95 Å) [WO₆ octahedron, angles 77 to 96°]", "O1": "1 Mn at 1.87 Å, 1 W at 1.91 Å and 1 Cu at 2.08 Å", "O2": "1 Mn at 1.91 Å, 1 W at 1.95 Å and 1 Cu at 1.99 Å", "O3": "1 W at 1.90 Å, 1 Mn at 1.91 Å and 1 Cu at 2.08 Å"}, "shortest_distances_of_other_pairs_Å": {"Cu–Mn": 2.87, "Cu–W": 2.91, "Mn–W": 2.94}, "lowest_mixture_of_other_formulas": [{"formula": "CuWO4", "space_group": "P-1", "share_of_atoms": 0.667, "formation_energy_eV_per_atom": -1.744, "structure_is_from": "the Materials Project"}, {"formula": "MnO2", "space_group": "P4_2/mnm", "share_of_atoms": 0.333, "formation_energy_eV_per_atom": -1.836, "structure_is_from": "the Materials Project"}], "energy_above_that_mixture_meV_per_atom": 62}, "structure": {"cell": {"a": 4.615, "c": 8.72}, "sites": [["Cu", "2a", 0, 0, 0], ["Mn", "2a", 0, 0, 0.3292], ["W", "2a", 0, 0, 0.6666], ["O", "4c", 0.1815, 0.1815, 0.4949], ["O", "4c", 0.2016, 0.2016, 0.1711], ["O", "4c", 0.2076, 0.2076, 0.8193]], "relaxed_in": "r²SCAN+U (U = 3 eV on Cu, 1.7 eV on Mn and 3 eV on W)", "before_relaxation": {"source": "a calculated one from the Alexandria database", "space_group": "P4_2nm", "cell": {"a": 4.665, "c": 8.95}, "sites": [["Cu", "2a", 0, 0, 0], ["Mn", "2a", 0, 0, 0.3305], ["W", "2a", 0, 0, 0.6677], ["O", "4c", 0.1864, 0.1864, 0.4988], ["O", "4c", 0.2003, 0.2003, 0.1713], ["O", "4c", 0.2043, 0.2043, 0.8233]]}}, "notes_on_the_results": {"notes": ["Through its 6 O, Cu shares edges with 1 Mn and 1 W, and corners with 4 Mn and 4 W. Through its 6 O, Mn shares edges with 1 Cu and 1 W, and corners with 4 Cu and 4 W. Through its 6 O, W shares edges with 1 Cu and 1 Mn, and corners with 4 Cu and 4 Mn.", "Occupations of the d shells' natural orbitals, out of 1 for each spin, with U = 3 eV on Cu and 1.7 eV on Mn and 3 eV on W: Cu, majority 0.99 × 4, 0.98 and minority 1.00, 0.99 × 2, 0.97, 0.31; Mn, majority 0.99 × 3, 0.49, 0.45 and minority 0.33, 0.30, 0.14 × 2, 0.11; W, majority 0.39 × 2, 0.35 × 2, 0.32 and minority 0.39 × 2, 0.35, 0.34, 0.29.", "The electrons with a U may settle in several states, and this is the lowest that a search found in this cell."]}, "run_times": {"relaxation_and_ground_state": ["The learned potential PET-OMat, first guess at the structure, which DFT may not use (18 atoms): 13 s on 4 vCPUs (Intel Xeon).", "r²SCAN+U single point, 16 runs: from 14 s (18 atoms, 100 k-points, light settings) to 70 s (18 atoms, 75 k-points, spin-polarised) on 4 vCPUs (AMD EPYC), summing to 9.2 min.", "r²SCAN+U single point, 13 runs (spin-polarised): from 18 s (18 atoms, 256 k-points) to 46 s (36 atoms, 64 k-points, light settings) on 16 vCPUs (AMD EPYC), summing to 6.1 min.", "r²SCAN+U search for the lowest filling of the orbitals, 2 runs (spin-polarised, light settings): 33 s (36 atoms, 9 k-points) and 1.8 min (18 atoms, 18 k-points) on 4 vCPUs (AMD EPYC).", "r²SCAN+U relaxation, 3 runs (spin-polarised): from 20 s (18 atoms, 100 k-points, 6 steps) to 28 s (18 atoms, 100 k-points, 7 steps) on 16 vCPUs (AMD EPYC), summing to 72 s.", "r²SCAN+U single point with band energies, 3 runs (36 atoms, spin-polarised): from 18 s (3×3×3 k-mesh, bands at 10 k-points) to 56 s (128 k-points, bands at 39 k-points) on 16 vCPUs (AMD EPYC), summing to 1.8 min.", "r²SCAN+U+SOC single point with band energies (36 atoms, 3×3×3 k-mesh, bands at 10 k-points): 43 s on 16 vCPUs (AMD EPYC).", "Together these used 3.4 vCPU-hours."]}}